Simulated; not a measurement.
{"formula": "CdBeTe2", "space_group": "I-42d", "property": "point defect", "of": {"defect": "Al on Be's site"}, "method": {"name": "HSE06 supercell at one k-point, with the atoms held where r²SCAN+rVV10 left them after a search in PBEsol, and corrected for its size", "program": "VASP 6.6.1, with our DFT code for the band gap and the permittivities, and pydefect 0.10.1 for the correction"}, "notes": ["Charges from +1 to −1 were calculated, in a supercell of 48 atoms whose images lie 11.4 Å apart. There, at one mean-value k-point, away from Γ, VASP relaxed twelve defect structures with PBEsol, and then, with r²SCAN+rVV10, the best at each charge that the defect held. A relaxation stops, often at its first step in the second functional, once it is predicted to gain under 4 meV more in the first or 8 meV in the second, and that gain is counted. One that runs out of steps may have up to 50 meV left. The size correction (after Kumagai and Oba) uses a static permittivity of 9.6 to 10.0 by axis.", "Only the nearest neighbours are listed, so longer bonds may be left out.", "The remaining notes are on the crystal's structure and ground state.", "The gap in r²SCAN+rVV10 is typically 20 to 30% too narrow, by our tests.", "With spin–orbit coupling a gap in r²SCAN+rVV10 is usually too narrow, so it needn't be nearer the real one than the gap without."], "caution": "Some of these results are doubtful; see the notes after them.", "values": {"host_band_gap_eV": 2.73, "stable_charges": [1, -1], "transition_levels": [{"charges": "+1/-1", "above_valence_band_eV": 2.3, "below_conduction_band_eV": 0.43}]}, "structure": {"cell": {"a": 6.141, "c": 11.774}, "sites": [["Cd", "4a", 0, 0, 0], ["Be", "4b", 0, 0, 0.5], ["Te", "8d", 0.3002, 0.25, 0.125]], "relaxed_in": "r²SCAN+rVV10", "starting_structure": "a calculated one from the Alexandria database"}, "ground_state": {"method": "r²SCAN+rVV10", "program": "our DFT code", "energy_above_hull_meV_per_atom": 18, "magnetic_order": "none"}, "notes_on_the_results": {"notes": ["VASP then ran HSE06 on four of the defect's structures and on the perfect cell, with the atoms held. Those are the states that were stable in r²SCAN or might become so, and the hybrid hasn't tested any other charge. The valence-band top is the perfect cell's highest level, moved by r²SCAN's step from its k-point to the true top, and the gap of 2.7 eV is HSE06's by our DFT code. These values leave out spin–orbit coupling, which narrows the ground state's gap by 0.26 eV.", "As the Fermi level rises through the gap, the defect's charge goes from +1 to −1. (+1/−1) lies 2.30 eV above the valence-band top and 0.43 eV below the conduction-band bottom. It takes more than one electron at once (negative U), and there the charge 0 lies 0.36 eV higher by a hydrogen-like estimate.", "Counting from the valence-band top, the study from r²SCAN+rVV10's energies, in the same gap, has (+1/−1) at 2.25 eV.", "At a charge of +1, it has 4 Te at 2.62 Å, where Be had 4 Te at 2.46 Å. At a charge of −1, it has 3 Te at 2.67 to 2.73 Å and 2 Cd at 2.85 Å, where Be had 4 Te at 2.46 Å (of which 1 Te is now 4.10 Å away), and lies 1.8 Å off the site.", "HSE06 often makes so wide a gap too narrow, by a few tenths of an eV or, in the widest, by over 2 eV, so levels may lie further from one edge or both than is given, and one just inside the true gap may be missed."], "on_the_method": {"known_error": "Twenty donors' levels were 0.13 eV from measured ones on average, but the eight deeper than 0.1 eV were 0.3 off and the worst 1.2."}}, "run_times": {"this_property": ["Our DFT code, r²SCAN single point, 2 runs (8 atoms): 7 s (75 k-points) and 13 s (200 k-points) on 4 vCPUs (AMD EPYC).", "Our DFT code, r²SCAN single point with band energies, 3 runs (8 atoms, 75 k-points): from 10 s (bands at 9 k-points) to 19 s (bands at 49 k-points) on 4 vCPUs (AMD EPYC), summing to 39 s.", "Our DFT code, HSE06 single point with band energies (8 atoms, 75 k-points, bands at 3 k-points): 84 s on 16 vCPUs (AMD EPYC).", "Our DFT code, r²SCAN single point with band energies (8 atoms, 5×5×5 k-mesh, bands at 4 k-points): 8 s on 4 vCPUs (AMD EPYC).", "Our DFT code, r²SCAN DFPT Γ-point phonons, permittivity and Born charges with their ground state (8 atoms, 75 k-points, further k-points of its own for the field's response): 38 s on 16 vCPUs (AMD EPYC).", "pydefect, finite-size charge corrections, 19 runs: 2 to 3 s each on 4 vCPUs (Intel Xeon), summing to 40 s.", "Its runs, timed or not, include those on the perfect crystal, and the semilocal search for the defect's structures."]}}